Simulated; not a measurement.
{"formula": "Ca3Al2O6", "space_group": "I4/mmm", "property": "infrared spectrum", "method": {"name": "r²SCAN, from the harmonic vibrations at Γ and the Born charges", "program": "dft", "known_error": "In our tests of r²SCAN on 200 measured infrared and Raman lines of 41 crystals, half of the frequencies were within 1.6% and nine in ten within 7%, soft ones worst, but no intensity was compared with a measurement."}, "notes": ["By symmetry, the optical modes are 4A1g + B1g + 5Eg, seen in Raman spectra alone; 4A2u + 5Eu, seen in infrared spectra alone; and B2u, seen in neither.", "Only a few kinds of bond are examined in naming a mode's motion, so it may also stretch others.", "The lines are at their harmonic, transverse frequencies. Stability away from Γ wasn't calculated. Intensities are areas, averaged over directions and for a mole of the formula as it's written. A relative one has the largest as 100, and is null where symmetry forbids the line. Brackets give the direction of the field that is absorbed. Only the main shares of the kinetic energy are given.", "The remaining notes are on the crystal's structure and ground state.", "The gap in r²SCAN is typically 20 to 30% too narrow, by our tests."], "values": {"infrared_active_lines": 9, "strongest_line_cm-1": 437, "its_intensity_km_per_mol": 2394, "total_intensity_km_per_mol": 7922, "highest_polar_longitudinal_frequency_cm-1": 825, "lines": [{"frequency_cm-1": 130, "symmetry": "Eg", "relative_intensity": null, "raman_active": true, "kinetic_energy": "Ca 62%, O 19%, Al 19%"}, {"frequency_cm-1": 161, "symmetry": "Eu (⊥ c)", "relative_intensity": 38, "raman_active": false, "kinetic_energy": "Ca 83%, O 16%"}, {"frequency_cm-1": 191, "symmetry": "Eg", "relative_intensity": null, "raman_active": true, "kinetic_energy": "O 57%, Ca 30%"}, {"frequency_cm-1": 196, "symmetry": "B2u", "relative_intensity": null, "raman_active": false, "kinetic_energy": "O 100%"}, {"frequency_cm-1": 224, "symmetry": "Eu (⊥ c)", "relative_intensity": 38, "raman_active": false, "kinetic_energy": "O 59%, Ca 40%"}, {"frequency_cm-1": 234, "symmetry": "A2u (∥ c)", "relative_intensity": 37, "raman_active": false, "kinetic_energy": "Ca 57%, O 35%"}, {"frequency_cm-1": 262, "symmetry": "A1g", "relative_intensity": null, "raman_active": true, "kinetic_energy": "O 48%, Al 42%"}, {"frequency_cm-1": 282, "symmetry": "B1g", "relative_intensity": null, "raman_active": true, "kinetic_energy": "O 100%"}, {"frequency_cm-1": 299, "symmetry": "A1g", "relative_intensity": null, "raman_active": true, "kinetic_energy": "Ca 88%"}, {"frequency_cm-1": 303, "symmetry": "Eu (⊥ c)", "relative_intensity": 6, "raman_active": false, "kinetic_energy": "O 54%, Ca 31%, Al 15%"}, {"frequency_cm-1": 309, "symmetry": "Eg", "relative_intensity": null, "raman_active": true, "kinetic_energy": "O 88%"}, {"frequency_cm-1": 323, "symmetry": "A2u (∥ c)", "relative_intensity": 9, "raman_active": false, "kinetic_energy": "Ca 88%"}, {"frequency_cm-1": 437, "symmetry": "Eu (⊥ c)", "relative_intensity": 100, "raman_active": false, "kinetic_energy": "Al 51%, O 48%"}, {"frequency_cm-1": 441, "symmetry": "Eg", "relative_intensity": null, "raman_active": true, "kinetic_energy": "Al 50%, O 49%"}, {"frequency_cm-1": 537, "symmetry": "A2u (∥ c)", "relative_intensity": 23, "raman_active": false, "kinetic_energy": "Al 52%, O 42%"}, {"frequency_cm-1": 569, "symmetry": "A1g", "relative_intensity": null, "raman_active": true, "kinetic_energy": "O 86%"}, {"frequency_cm-1": 681, "symmetry": "Eg", "relative_intensity": null, "raman_active": true, "kinetic_energy": "O 87%", "motion": "stretches Al–O"}, {"frequency_cm-1": 685, "symmetry": "Eu (⊥ c)", "relative_intensity": 48, "raman_active": false, "kinetic_energy": "O 88%", "motion": "stretches Al–O"}, {"frequency_cm-1": 733, "symmetry": "A2u (∥ c)", "relative_intensity": 32, "raman_active": false, "kinetic_energy": "O 78%, Al 18%", "motion": "stretches Al–O"}, {"frequency_cm-1": 779, "symmetry": "A1g", "relative_intensity": null, "raman_active": true, "kinetic_energy": "O 64%, Al 35%", "motion": "stretches Al–O"}]}, "structure": {"cell": {"a": 3.655, "c": 18.892}, "sites": [["Ca", "2a", 0, 0, 0], ["Ca", "4e", 0, 0, 0.1829], ["Al", "4e", 0, 0, 0.3975], ["O", "4e", 0, 0, 0.3031], ["O", "8g", 0, 0.5, 0.0832]], "relaxed_in": "r²SCAN", "starting_structure": "a calculated one from the Open Quantum Materials Database"}, "ground_state": {"method": "r²SCAN", "program": "dft", "energy_above_hull_meV_per_atom": 42, "magnetic_order": "none"}, "notes_on_the_results": {"notes": ["The Born charges, as means over directions and each element's atoms, are 2.40 for Ca, 2.74 for Al and −2.11 for O."]}, "run_times": {"this_property": ["r²SCAN DFPT Γ-point phonons, permittivity and Born charges with their ground state (11 atoms, 100 k-points, further k-points of its own for the field's response): 15 s on 16 vCPUs (AMD EPYC)."]}}